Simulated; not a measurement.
{"property": "segregation of a dopant, solute or vacancy to a planar fault", "host": "Rh", "host_structure": "fcc", "fault": "coherent twin boundary on (1 1 1)", "guest": "Ni on a site of Rh", "series": ["Guests on sites of Rh at the coherent twin boundary on (1 1 1) in fcc Rh"], "definition": "A segregation energy is that of the cell with the guest at a site, less that with it at the reference, 8.8 Å from the fault's middle. A negative one means that the fault binds the guest.", "method": "r²SCAN, with plane waves and PAW, in a fixed periodic cell of 192 sites, in which the faults lie 18 Å apart and the guest 9.3 Å from its images. The learned potential PET-MAD, which knows no charge, relaxed 15 starts, with the guest or its neighbours pushed off each site. r²SCAN relaxed every atom, from each ideal site, keeping each start's symmetry. The plane waves faded out smoothly about a cutoff of 480 eV, with Gaussian smearing of 0.2 eV, and energies are taken to zero width. It was relaxed on 4×4×1 k-points, and its energy is on 7×7×2. The DFT code's search for lower electronic states ran on each final structure, on the coarser mesh, and included magnetic ones. PBEsol and RPBE repeated the main sites as single points on r²SCAN's structures, at 360 and 360 eV. The structures were scaled by 0.995 for PBEsol and 1.014 for RPBE, which brings the pure host to that functional's own volume. There is no spin–orbit coupling, and no vibration or temperature. Neighbours are listed out to 3.28 Å, or to 1.22 times the nearest one's distance if that is more.", "known_errors": "No segregation energy has been checked directly. The changes that they imply in an intrinsic fault's energy missed their check against four measured alloys of Cu and Ag, with 5 to 10% of solute: all fell, as measured, but the median error was 75% (8 mJ/m²), and the three of Cu fell too far. Wider or longer cells, or denser k-meshes, moved the energies of ten substitutional solutes in nonmagnetic elemental metals by 0.005 eV (5%) on average, and at most by 0.02. Larger cells weren't tried in compounds. A search with three times the starts and no symmetry changed one of 13 cases drawn at random, none of them an interstitial, by over 0.01 eV. That was Ni in TiN, by 0.06, which can leave its site in several directions. A metal's expansion is an estimate, corrected by the finer mesh's stress and a guessed stiffness, and can differ by 0.05 Å from its relaxed structure's.", "doubts": ["Some of these results are doubtful; see the notes after them."], "segregation_energy_on_the_site_nearest_the_fault's_middle_eV": {"r2SCAN": -0.031, "PBEsol": -0.051, "RPBE": -0.041}, "agreement": "The methods agree on the sign. They span 0.02, or 49% of their mean size.", "lowest_site_near_the_fault": {"height_ang": -2.2, "segregation_energy_eV": {"r2SCAN": -0.036, "PBEsol": -0.017, "RPBE": -0.017}}, "sites": [{"height_ang": 0.0, "segregation_energy_eV": {"r2SCAN": -0.031, "PBEsol": -0.051, "RPBE": -0.041}, "r2SCAN": {"without_the_guest": {"stacking": "hexagonal", "neighbours_ang": "6 Rh at 2.688, 6 Rh at 2.693", "bader_charge_e": -0.01}, "neighbours_ang": "6 Rh at 2.666, 6 Rh at 2.675", "move_off_the_site_ang": 0.0, "bader_charge_e": 0.24, "moment_muB": 0.8, "segregation_on_the_coarser_mesh_eV": -0.036}}, {"height_ang": -2.2, "segregation_energy_eV": {"r2SCAN": -0.036, "PBEsol": -0.017, "RPBE": -0.017}, "r2SCAN": {"without_the_guest": {"stacking": "cubic", "neighbours_ang": "3 Rh at 2.682, 6 Rh at 2.688, 3 Rh at 2.693", "bader_charge_e": 0.01}, "neighbours_ang": "3 Rh at 2.660, 6 Rh at 2.667, 3 Rh at 2.672", "move_off_the_site_ang": 0.01, "bader_charge_e": 0.27, "moment_muB": 0.88, "segregation_on_the_coarser_mesh_eV": -0.045}}, {"height_ang": -4.39, "segregation_energy_eV": {"r2SCAN": 0.008}, "r2SCAN": {"without_the_guest": {"stacking": "cubic", "neighbours_ang": "3 Rh at 2.682, 9 Rh at 2.688", "bader_charge_e": 0.0}, "neighbours_ang": "3 Rh at 2.663, 9 Rh at 2.669", "move_off_the_site_ang": 0.0, "bader_charge_e": 0.26, "moment_muB": 0.85, "segregation_on_the_coarser_mesh_eV": 0.007}}, {"height_ang": -6.58, "segregation_energy_eV": {"r2SCAN": 0.004}, "r2SCAN": {"without_the_guest": {"stacking": "cubic", "neighbours_ang": "12 Rh at 2.688", "bader_charge_e": 0.0}, "neighbours_ang": "12 Rh at 2.669", "move_off_the_site_ang": 0.0, "bader_charge_e": 0.26, "moment_muB": 0.84, "segregation_on_the_coarser_mesh_eV": 0.0}}, {"height_ang": -8.78, "role": "the reference", "stands_at_eV": 0.0, "r2SCAN": {"without_the_guest": {"stacking": "cubic", "neighbours_ang": "12 Rh at 2.688", "bader_charge_e": 0.0}, "neighbours_ang": "12 Rh at 2.669", "move_off_the_site_ang": 0.0, "bader_charge_e": 0.26, "moment_muB": 0.84}}], "change_in_the_fault's_energy_for_each_percent_of_those_sites_mJ_per_m2": {"about": "It's an estimate for dilute guests spread at random, with no segregation. One part sums the energies on the 5 atomic planes of Rh nearest the fault, and is uncertain by about 0.6, from the reference alone. The other is from the fault's own stress, as each per cent changes the lattice by −0.058%, taken as alike along all axes.", "r2SCAN": -1.8, "its_parts": {"from_the_sites": -2.2, "from_the_lattice": 0.4}}, "relaxation_volume_at_the_reference_from_the_cell's_pressure_r2SCAN_ang3": -2.4, "clean_fault_r2SCAN": {"energy_mJ_per_m2": 118, "expansion_along_the_normal_ang": 0.0, "volume_for_each_site_ang3": 13.73}, "perfect_crystal_r2SCAN": {"space_group": "Fm-3m (225)", "unstrained_cell_to_which_the_indices_refer": {"a_ang": 3.801, "b_ang": 3.801, "c_ang": 3.801, "alpha": 90.0, "beta": 90.0, "gamma": 90.0}, "bulk_modulus_at_fixed_shape_and_sites_GPa": 281}, "structures_r2SCAN": {"about": "The atoms are those nearest the guest, in Å from it, with z along the fault's normal.", "cell_ang": [[8.063, -4.655, 0.0], [0.0, 9.311, 0.0], [0.0, 0.0, 35.118]], "at_a_height_of_0.0_ang": ["Ni 0.000 0.000 0.000", "Rh 1.330 2.311 0.000", "Rh 2.666 -0.003 0.000", "Rh -1.336 -2.307 0.000", "Rh 1.336 -2.307 0.000", "Rh -2.666 -0.003 0.000", "Rh -1.330 2.311 0.000", "Rh -1.335 0.771 -2.186", "Rh -1.335 0.771 2.186", "Rh 0.000 -1.542 -2.186", "Rh 0.000 -1.542 2.186", "Rh 1.335 0.771 -2.186", "Rh 1.335 0.771 2.186", "Rh -2.684 -1.549 -2.195", "Rh -2.684 -1.549 2.195", "Rh 2.684 -1.549 -2.195", "Rh 2.684 -1.549 2.195", "Rh 0.000 3.099 -2.195", "Rh 0.000 3.099 2.195", "Rh -1.343 -0.775 -4.381", "Rh -1.343 -0.775 4.381", "Rh 0.000 1.551 -4.381", "Rh 0.000 1.551 4.381", "Rh 1.343 -0.775 -4.381", "Rh 1.343 -0.775 4.381", "Rh 4.029 0.777 -2.193", "Rh 4.029 0.777 2.194", "Rh -2.688 3.101 -2.193", "Rh -2.688 3.101 2.194", "Rh -1.342 -3.878 -2.193"], "at_the_reference": ["Ni 0.000 0.000 0.000", "Rh 1.334 2.310 0.000", "Rh 2.668 0.000 0.000", "Rh -1.334 -2.310 0.000", "Rh 1.334 -2.310 0.000", "Rh -2.668 0.000 0.000", "Rh -1.334 2.310 0.000", "Rh 1.335 0.771 -2.180", "Rh -1.335 -0.771 2.180", "Rh 1.335 -0.771 2.180", "Rh 0.000 -1.542 -2.180", "Rh 0.000 1.542 2.180", "Rh -1.335 0.771 -2.180", "Rh 2.685 1.550 2.189", "Rh -2.685 -1.550 -2.189", "Rh 0.000 -3.100 2.189", "Rh 2.685 -1.550 -2.189", "Rh -2.685 1.550 2.189", "Rh 0.000 3.100 -2.189", "Rh 1.343 0.775 4.386", "Rh -1.343 -0.775 -4.386", "Rh 0.000 -1.550 4.386", "Rh 1.343 -0.775 -4.386", "Rh -1.343 0.775 4.386", "Rh 0.000 1.550 -4.386", "Rh -4.031 -0.778 2.191", "Rh 2.689 3.102 -2.191", "Rh -2.689 -3.102 2.191", "Rh 4.031 0.778 -2.191", "Rh -1.341 -3.880 -2.191"]}, "notes_on_the_results": {"doubts": ["In PBEsol the largest moments at the main sites are 0, 0 and 0 μB, unlike r²SCAN's, so its energies are of another magnetic state.", "In RPBE the largest moments at the main sites are 0, 0 and 0 μB, unlike r²SCAN's, so its energies are of another magnetic state."]}, "run_times": ["r²SCAN relaxation of the perfect crystal, in the DFT code (1 atoms): 13 s on 8 vCPUs (AMD EPYC).", "r²SCAN relaxation of a fault, with single points of it and of the perfect crystal, in the DFT code (16 atoms): 461 s on 16 vCPUs (AMD EPYC).", "a search of a guest's sites and forms on the learned potential PET-MAD (192 atoms): 67 s on 16 vCPUs (Intel Xeon).", "r²SCAN runs of the wide cell without a guest, in the DFT code, 2 runs (192 atoms): 165 to 958 s each on 16 vCPUs (AMD EPYC, Intel Xeon).", "r²SCAN relaxation and single point of a guest at one site, in the DFT code, 5 runs (192 atoms): 4,323 to 9,842 s each on 32 vCPUs (AMD EPYC, Intel Xeon).", "PBEsol search for the perfect crystal's volume, in the DFT code (1 atoms): 7 s on 8 vCPUs (AMD EPYC).", "PBEsol single points on r²SCAN's structures, in the DFT code, 3 runs (192 atoms): 970 to 8,102 s each on 16 vCPUs (AMD EPYC, Intel Xeon, Intel Xeon 6975P-C).", "RPBE search for the perfect crystal's volume, in the DFT code (1 atoms): 8 s on 8 vCPUs (AMD EPYC).", "RPBE single points on r²SCAN's structures, in the DFT code (192 atoms): 2,252 s on 16 vCPUs (AMD EPYC 9755).", "RPBE single points on r²SCAN's structures, in the DFT code, 2 runs (192 atoms): 1,190 to 2,384 s each on 32 vCPUs (AMD EPYC 9755, Intel Xeon)."]}